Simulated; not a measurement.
{"material": "amorphous Nb₂O₅ on InSb", "family": "amorphous insulators on silicon, germanium and other cubic channels", "design": {"channel": "InSb", "host": "Nb", "guest": null, "share": 0.5, "nitrogen": 0}, "what": "one periodic stack of amorphous Nb₂O₅ and InSb(001), with two interfaces", "formula": "In48Nb50O137Sb40", "method": "A stack is periodic, with two abrupt interfaces on InSb(001), and has no native oxide, interlayer, hydrogen or fixed charge. Both of the channel's faces end in In. The insulator has just enough extra anions to take the electrons of the faces' cut bonds. The insulator was melted and quenched between the faces by the learned potential PET-MAD, with every mass set to 25 u, under restraints that keep the channel whole, its back bonds free of anions, the anions apart and the film unpolarised. Then r²SCAN relaxed it for up to about eight steps at one k-point, with the channel's inner planes held, and lined up the two sides by the potentials at their atoms. The insulator's edges are medians over 6 cells of the glass alone, which PET-MAD quenched and r²SCAN relaxed. They are from PBE0 with 1/ε∞ of exact exchange, in one snapshot of PET-MAD's zero-point and 300 K vibrations. The channel's edges are HSE06's at r²SCAN's lattice, with the valence edge raised as spin–orbit coupling raises r²SCAN's. The code is our DFT code, but for the channel's lattice and spin–orbit shift and the glass's ε∞, which are VASP's.", "check_against_measurements": {"summary": "This method failed its check, against internal photoemission from one group on 12 channels and photoemission from seven groups on silicon. Between channels, a change in the insulator's conduction edge over the channel's valence edge was 0.68 eV off (root mean square), where 0.5 was allowed and predicting no change gives 0.70. A change of insulator was 0.69 eV off for electrons, against 0.64, and 0.87 for holes, against 0.92. Without silica, both were about twice as far off as predicting no change. Against internal photoemission, the conduction edges of insulators other than silica lay 0.5 eV too low on silicon, on average, and 0.5 eV too high on germanium. Barriers for holes were 0.7 eV too high on average, and Al₂O₃'s and HfO₂'s on silicon 0.9 to 2.3 eV too high. Nine of the alloy channels weren't compared, SiGe among them. The channel's gap, which the barrier for electrons subtracts, is unchecked, as are the density, the permittivity and the bonds.", "properties": {}}, "caveats": ["The potential feels no long-range field, and it sets where the ions near the interface end up, and so the interface's dipole. Melting eight pairs again in r²SCAN moved their mean barriers by up to 0.7 eV, and the standard errors leave that out.", "A stack has a gap if r²SCAN gives it over 0.3 eV at its one k-point. The others are averaged in, and the mean is unsound if they are the majority.", "By our own rule, a cell is partly crystallised if its cations' strongest Bragg peak is over half a perfect crystal's. Glassy ones have 0.15 to 0.4 of it, and some lie between.", "The hybrid's gaps of these glasses can miss those of real films by about 2 eV either way. Silica's is 9.9 eV against a measured 8.9 (Afanas'ev and Stesmans, 2000)."], "caution": "Some of these results are doubtful; see the notes after them.", "this_stack": {"electron_barrier_ev": 1.782, "hole_barrier_ev": 3.47, "r2scan_gap_at_one_k_point_ev": 1.013}, "mean_of_all_stacks": {"electron_barrier_ev": 1.761, "hole_barrier_ev": 3.491, "percent_with_a_gap": 100.0}, "partly_crystallised": false, "strongest_bragg_peak_of_the_cations": 0.167, "mean_atom_of_the_channel_faces": {"bonds_to_insulator_anions": 2.625, "bonds_to_insulator_cations": 0.125, "bonds_along_the_face": 0.0, "share_with_under_four_bonds": 0.0}, "largest_force_left_ev_angstrom": 0.216, "quench_ps": 13.8, "structure_from_learned_potential": {"lattice_angstrom": [[13.113, 0.0, 0.0], [0.0, 13.113, 0.0], [0.0, 0.0, 43.561]], "sites_fractional": [["In", 0.036, 0.0447, 0.3797], ["In", 0.2431, 0.2665, 0.3807], ["In", 0.0466, 0.5393, 0.3814], ["In", 0.2855, 0.7431, 0.3769], ["In", 0.458, 0.9659, 0.378], ["In", 0.7347, 0.2611, 0.368], ["In", 0.4891, 0.5285, 0.3713], ["In", 0.7269, 0.7455, 0.3713], ["Sb", 0.1154, 0.3791, 0.3405], ["Sb", 0.3739, 0.1341, 0.3436], ["Sb", 0.1297, 0.8758, 0.3454], ["Sb", 0.3685, 0.6298, 0.3285], ["Sb", 0.6132, 0.3897, 0.3345], ["Sb", 0.8754, 0.1245, 0.3403], ["Sb", 0.6151, 0.8866, 0.3378], ["Sb", 0.8873, 0.6309, 0.3429], ["In", 0.9971, 0.2486, 0.3012], ["In", 0.2488, 0.0022, 0.3049], ["In", 0.0069, 0.7602, 0.3035], ["In", 0.2407, 0.4901, 0.2997], ["In", 0.4972, 0.2467, 0.3014], ["In", 0.7536, 0.0007, 0.301], ["In", 0.5067, 0.7557, 0.2986], ["In", 0.7582, 0.5058, 0.3021], ["Sb", 0.125, 0.125, 0.2634], ["Sb", 0.375, 0.375, 0.2634], ["Sb", 0.125, 0.625, 0.2634], ["Sb", 0.375, 0.875, 0.2634], ["Sb", 0.625, 0.125, 0.2634], ["Sb", 0.875, 0.375, 0.2634], ["Sb", 0.625, 0.625, 0.2634], ["Sb", 0.875, 0.875, 0.2634], ["In", 0.0, 0.0, 0.2258], ["In", 0.25, 0.25, 0.2258], ["In", 0.0, 0.5, 0.2258], ["In", 0.25, 0.75, 0.2258], ["In", 0.5, 0.0, 0.2258], ["In", 0.75, 0.25, 0.2258], ["In", 0.5, 0.5, 0.2258], ["In", 0.75, 0.75, 0.2258], ["Sb", 0.125, 0.375, 0.1881], ["Sb", 0.375, 0.125, 0.1881], ["Sb", 0.125, 0.875, 0.1881], ["Sb", 0.375, 0.625, 0.1881], ["Sb", 0.625, 0.375, 0.1881], ["Sb", 0.875, 0.125, 0.1881], ["Sb", 0.625, 0.875, 0.1881], ["Sb", 0.875, 0.625, 0.1881], ["In", 0.0, 0.25, 0.1505], ["In", 0.25, 0.0, 0.1505], ["In", 0.0, 0.75, 0.1505], ["In", 0.25, 0.5, 0.1505], ["In", 0.5, 0.25, 0.1505], ["In", 0.75, 0.0, 0.1505], ["In", 0.5, 0.75, 0.1505], ["In", 0.75, 0.5, 0.1505], ["Sb", 0.125, 0.125, 0.1129], ["Sb", 0.375, 0.375, 0.1129], ["Sb", 0.125, 0.625, 0.1129], ["Sb", 0.375, 0.875, 0.1129], ["Sb", 0.625, 0.125, 0.1129], ["Sb", 0.875, 0.375, 0.1129], ["Sb", 0.625, 0.625, 0.1129], ["Sb", 0.875, 0.875, 0.1129], ["In", 0.9859, 0.0153, 0.0764], ["In", 0.2446, 0.2532, 0.0761], ["In", 0.9959, 0.5067, 0.0756], ["In", 0.2454, 0.7531, 0.0748], ["In", 0.5051, 0.996, 0.075], ["In", 0.742, 0.2564, 0.0748], ["In", 0.4984, 0.5045, 0.0748], ["In", 0.7424, 0.7569, 0.0738], ["Sb", 0.1359, 0.3948, 0.0387], ["Sb", 0.3642, 0.1178, 0.0429], ["Sb", 0.1038, 0.8757, 0.0429], ["Sb", 0.3783, 0.6355, 0.0377], ["Sb", 0.6142, 0.377, 0.0363], ["Sb", 0.8978, 0.1678, 0.04], ["Sb", 0.6262, 0.883, 0.0324], ["Sb", 0.8718, 0.6284, 0.0369], ["In", 0.0332, 0.3346, 0.986], ["In", 0.2295, 0.9969, 0.0052], ["In", 0.0079, 0.7424, 0.9985], ["In", 0.2997, 0.4693, 1.0], ["In", 0.4666, 0.2482, 0.0018], ["In", 0.7724, 0.0328, 0.0098], ["In", 0.4721, 0.7718, 0.9934], ["In", 0.7716, 0.4815, 0.9985], ["O", 0.0384, 0.3977, 0.614], ["O", 0.9754, 0.0174, 0.8609], ["O", 0.3163, 0.2958, 0.9842], ["O", 0.1799, 0.498, 0.4458], ["Nb", 0.0978, 0.6608, 0.6415], ["Nb", 0.2417, 0.2185, 0.9546], ["Nb", 0.2456, 0.8802, 0.8992], ["O", 0.8922, 0.0227, 0.9745], ["O", 0.7208, 0.9243, 0.8809], ["O", 0.8496, 0.7399, 0.7697], ["O", 0.1695, 0.0229, 0.817], ["O", 0.7763, 0.0747, 0.4376], ["Nb", 0.9142, 0.7527, 0.8077], ["O", 0.2911, 0.0877, 0.965], ["O", 0.7246, 0.2206, 0.9213], ["O", 0.2618, 0.6806, 0.6937], ["O", 0.0409, 0.3967, 0.7782], ["Nb", 0.1028, 0.3775, 0.4495], ["Nb", 0.9292, 0.4857, 0.6209], ["O", 0.6533, 0.746, 0.9161], ["Nb", 0.8224, 0.3109, 0.9408], ["O", 0.0034, 0.3689, 0.7064], ["O", 0.8211, 0.4672, 0.7258], ["Nb", 0.8914, 0.1587, 0.4532], ["O", 0.9122, 0.2664, 0.5745], ["Nb", 0.8766, 0.5321, 0.8624], ["Nb", 0.4254, 0.7995, 0.8575], ["O", 0.2119, 0.4571, 0.7212], ["O", 0.1712, 0.9684, 0.4429], ["O", 0.7751, 0.5896, 0.9553], ["O", 0.5483, 0.1355, 0.4624], ["O", 0.5337, 0.8568, 0.6043], ["Nb", 0.1346, 0.7391, 0.7725], ["O", 0.9363, 0.2366, 0.9566], ["O", 0.9747, 0.1987, 0.8714], ["O", 0.0404, 0.5349, 0.7341], ["O", 0.446, 0.31, 0.4536], ["O", 0.7414, 0.9147, 0.9417], ["O", 0.9121, 0.1159, 0.4892], ["O", 0.0425, 0.4999, 0.917], ["O", 0.8036, 0.814, 0.833], ["O", 0.2115, 0.5393, 0.9644], ["Nb", 0.1697, 0.5954, 0.717], ["Nb", 0.2599, 0.1771, 0.8306], ["O", 0.0877, 0.5821, 0.6778], ["O", 0.384, 0.6262, 0.4024], ["O", 0.7435, 0.4516, 0.5334], ["O", 0.3574, 0.4581, 0.9236], ["Nb", 0.917, 0.5507, 0.9384], ["O", 0.2245, 0.1172, 0.5379], ["O", 0.1306, 0.2942, 0.5496], ["O", 0.5804, 0.0416, 0.9191], ["Nb", 0.6291, 0.8944, 0.911], ["O", 0.3451, 0.2732, 0.8487], ["O", 0.123, 0.7977, 0.6551], ["O", 0.1661, 0.7314, 0.9887], ["Nb", 0.7408, 0.3794, 0.4965], ["O", 0.1176, 0.0257, 0.7556], ["O", 0.1986, 0.849, 0.7927], ["O", 0.7603, 0.4794, 0.8553], ["O", 0.981, 0.619, 0.6168], ["O", 0.2536, 0.9056, 0.7013], ["Nb", 0.4227, 0.9843, 0.9551], ["Nb", 0.3105, 0.9475, 0.8094], ["O", 0.1237, 0.3576, 0.4912], ["O", 0.9681, 0.0704, 0.8003], ["O", 0.3697, 0.4878, 0.8665], ["O", 0.0056, 0.0985, 0.428], ["O", 0.6254, 0.4736, 0.9394], ["O", 0.136, 0.1527, 0.481], ["O", 0.9745, 0.2941, 0.4502], ["Nb", 0.6761, 0.596, 0.4218], ["Nb", 0.1853, 0.2392, 0.5119], ["O", 0.6015, 0.5721, 0.4572], ["Nb", 0.9302, 0.7662, 0.7314], ["O", 0.4924, 0.0964, 0.9711], ["O", 0.4471, 0.4515, 0.979], ["O", 0.3508, 0.0634, 0.8332], ["O", 0.3116, 0.1336, 0.72], ["Nb", 0.2927, 0.5293, 0.4184], ["O", 0.286, 0.87, 0.8562], ["O", 0.902, 0.2621, 0.8159], ["O", 0.3183, 0.4182, 0.3944], ["Nb", 0.7859, 0.3396, 0.5623], ["O", 0.934, 0.8242, 0.9634], ["O", 0.2067, 0.39, 0.889], ["O", 0.3192, 0.1282, 0.4476], ["O", 0.174, 0.1186, 0.3941], ["O", 0.1366, 0.9635, 0.8928], ["O", 0.1138, 0.1867, 0.985], ["O", 0.1819, 0.1444, 0.8683], ["O", 0.7832, 0.2709, 0.5216], ["O", 0.9974, 0.4577, 0.4226], ["O", 0.4216, 0.0952, 0.5099], ["O", 0.5354, 0.278, 0.9558], ["Nb", 0.1629, 0.0971, 0.4392], ["Nb", 0.0966, 0.3787, 0.7364], ["O", 0.3643, 0.9122, 0.9875], ["O", 0.7417, 0.7191, 0.4196], ["O", 0.5236, 0.8686, 0.8794], ["Nb", 0.0211, 0.0938, 0.9632], ["Nb", 0.2296, 0.6862, 0.9544], ["O", 0.358, 0.8658, 0.3939], ["O", 0.8338, 0.4552, 0.5924], ["Nb", 0.4128, 0.1854, 0.4728], ["O", 0.3123, 0.2496, 0.9189], ["Nb", 0.9207, 0.5083, 0.7044], ["O", 0.5008, 0.592, 0.9177], ["O", 0.7445, 0.3449, 0.9736], ["Nb", 0.1752, 0.4654, 0.9234], ["Nb", 0.8826, 0.9193, 0.9389], ["O", 0.8442, 0.3149, 0.3976], ["Nb", 0.8561, 0.9159, 0.8584], ["O", 0.3627, 0.7076, 0.9612], ["Nb", 0.3557, 0.3533, 0.8853], ["O", 0.604, 0.3867, 0.4836], ["Nb", 0.4967, 0.4162, 0.9406], ["O", 0.6842, 0.2923, 0.5816], ["Nb", 0.5114, 0.4449, 0.4525], ["O", 0.8309, 0.4585, 0.4728], ["O", 0.8765, 0.6111, 0.8997], ["O", 0.9886, 0.4441, 0.847], ["O", 0.0515, 0.6773, 0.8003], ["O", 0.1798, 0.7933, 0.927], ["O", 0.4211, 0.8528, 0.8159], ["O", 0.2925, 0.909, 0.5198], ["Nb", 0.9117, 0.1305, 0.8366], ["O", 0.9937, 0.6363, 0.9605], ["O", 0.1514, 0.3511, 0.9507], ["O", 0.2798, 0.198, 0.7885], ["Nb", 0.2557, 0.8135, 0.6736], ["Nb", 0.359, 0.7685, 0.5265], ["O", 0.3183, 0.2644, 0.501], ["Nb", 0.3328, 0.0286, 0.5367], ["Nb", 0.4055, 0.8681, 0.6002], ["Nb", 0.0179, 0.3462, 0.8172], ["O", 0.8535, 0.4147, 0.9142], ["O", 0.1282, 0.2669, 0.8247], ["O", 0.5722, 0.9946, 0.4112], ["Nb", 0.2358, 0.1253, 0.7513], ["Nb", 0.0702, 0.0994, 0.8896], ["O", 0.3868, 0.5097, 0.4542], ["O", 0.297, 0.6677, 0.5085], ["O", 0.5198, 0.8795, 0.9499], ["O", 0.6353, 0.1997, 0.4008], ["Nb", 0.0487, 0.28, 0.5856], ["O", 0.5528, 0.4534, 0.4121], ["O", 0.7879, 0.2779, 0.4563], ["O", 0.9666, 0.0376, 0.923], ["O", 0.3789, 0.9948, 0.5765], ["O", 0.7978, 0.0521, 0.8422], ["O", 0.4889, 0.3415, 0.9], ["O", 0.2066, 0.6246, 0.6232], ["O", 0.6146, 0.6244, 0.3825], ["O", 0.8838, 0.4775, 0.6609], ["O", 0.0835, 0.7316, 0.7294], ["O", 0.3215, 0.0063, 0.7725], ["O", 0.4821, 0.78, 0.5125], ["Nb", 0.6366, 0.1006, 0.4297], ["O", 0.7781, 0.4998, 0.4153], ["O", 0.5866, 0.6695, 0.9751], ["O", 0.1026, 0.9884, 0.9731], ["Nb", 0.066, 0.9699, 0.7912], ["O", 0.9771, 0.8725, 0.826], ["O", 0.918, 0.4402, 0.9708], ["Nb", 0.3817, 0.5986, 0.8941], ["O", 0.4498, 0.6619, 0.8559], ["O", 0.1153, 0.1522, 0.9282], ["O", 0.3462, 0.8488, 0.6412], ["O", 0.8991, 0.8651, 0.8966], ["Nb", 0.6393, 0.6266, 0.94], ["O", 0.2242, 0.6391, 0.7576], ["O", 0.0871, 0.1743, 0.6052], ["O", 0.3623, 0.7684, 0.5732], ["O", 0.1794, 0.2874, 0.4274], ["O", 0.3432, 0.9632, 0.9179], ["Nb", 0.6171, 0.1547, 0.9441], ["O", 0.0118, 0.8439, 0.7702], ["O", 0.8955, 0.8737, 0.7124], ["O", 0.3513, 0.753, 0.8955], ["O", 0.1852, 0.6114, 0.3946], ["O", 0.8964, 0.6563, 0.7054], ["O", 0.1459, 0.2466, 0.7427], ["O", 0.6926, 0.116, 0.9757], ["Nb", 0.8636, 0.39, 0.4329], ["O", 0.2393, 0.602, 0.9102], ["O", 0.8894, 0.6348, 0.8317]]}, "structure_after_r2scan": {"lattice_angstrom": [[13.113, 0.0, 0.0], [0.0, 13.113, 0.0], [0.0, 0.0, 43.561]], "sites_fractional": [["In", 0.0216, 0.0328, 0.3782], ["In", 0.2321, 0.2463, 0.3769], ["In", 0.0434, 0.5352, 0.3826], ["In", 0.2683, 0.7506, 0.3806], ["In", 0.4642, 0.9564, 0.3762], ["In", 0.7318, 0.2523, 0.368], ["In", 0.4845, 0.501, 0.3707], ["In", 0.7153, 0.7282, 0.3715], ["Sb", 0.1182, 0.3811, 0.3401], ["Sb", 0.3786, 0.1279, 0.3435], ["Sb", 0.1209, 0.8718, 0.345], ["Sb", 0.3676, 0.633, 0.3343], ["Sb", 0.6151, 0.3825, 0.3337], ["Sb", 0.8735, 0.1236, 0.3388], ["Sb", 0.6167, 0.8756, 0.3368], ["Sb", 0.8841, 0.626, 0.3436], ["In", 0.999, 0.2507, 0.3012], ["In", 0.2471, 0.9994, 0.3053], ["In", 0.0012, 0.7544, 0.303], ["In", 0.248, 0.4976, 0.3008], ["In", 0.4944, 0.244, 0.3007], ["In", 0.7511, 0.998, 0.3007], ["In", 0.4993, 0.7479, 0.2988], ["In", 0.7581, 0.5056, 0.3019], ["Sb", 0.125, 0.125, 0.2634], ["Sb", 0.375, 0.375, 0.2634], ["Sb", 0.125, 0.625, 0.2634], ["Sb", 0.375, 0.875, 0.2634], ["Sb", 0.625, 0.125, 0.2634], ["Sb", 0.875, 0.375, 0.2634], ["Sb", 0.625, 0.625, 0.2634], ["Sb", 0.875, 0.875, 0.2634], ["In", 0.0, 0.0, 0.2258], ["In", 0.25, 0.25, 0.2258], ["In", 0.0, 0.5, 0.2258], ["In", 0.25, 0.75, 0.2258], ["In", 0.5, 0.0, 0.2258], ["In", 0.75, 0.25, 0.2258], ["In", 0.5, 0.5, 0.2258], ["In", 0.75, 0.75, 0.2258], ["Sb", 0.125, 0.375, 0.1881], ["Sb", 0.375, 0.125, 0.1881], ["Sb", 0.125, 0.875, 0.1881], ["Sb", 0.375, 0.625, 0.1881], ["Sb", 0.625, 0.375, 0.1881], ["Sb", 0.875, 0.125, 0.1881], ["Sb", 0.625, 0.875, 0.1881], ["Sb", 0.875, 0.625, 0.1881], ["In", 0.0, 0.25, 0.1505], ["In", 0.25, 0.0, 0.1505], ["In", 0.0, 0.75, 0.1505], ["In", 0.25, 0.5, 0.1505], ["In", 0.5, 0.25, 0.1505], ["In", 0.75, 0.0, 0.1505], ["In", 0.5, 0.75, 0.1505], ["In", 0.75, 0.5, 0.1505], ["Sb", 0.125, 0.125, 0.1129], ["Sb", 0.375, 0.375, 0.1129], ["Sb", 0.125, 0.625, 0.1129], ["Sb", 0.375, 0.875, 0.1129], ["Sb", 0.625, 0.125, 0.1129], ["Sb", 0.875, 0.375, 0.1129], ["Sb", 0.625, 0.625, 0.1129], ["Sb", 0.875, 0.875, 0.1129], ["In", 0.99, 0.0117, 0.076], ["In", 0.249, 0.2487, 0.0758], ["In", 0.9985, 0.5036, 0.0753], ["In", 0.2498, 0.7479, 0.0747], ["In", 0.5089, 0.9924, 0.0745], ["In", 0.7468, 0.253, 0.0742], ["In", 0.4992, 0.5032, 0.0748], ["In", 0.7481, 0.7507, 0.0733], ["Sb", 0.1431, 0.3919, 0.0379], ["Sb", 0.368, 0.1137, 0.0409], ["Sb", 0.1096, 0.8721, 0.0418], ["Sb", 0.3812, 0.6305, 0.0357], ["Sb", 0.6101, 0.3695, 0.0354], ["Sb", 0.9035, 0.1647, 0.038], ["Sb", 0.6324, 0.8778, 0.0311], ["Sb", 0.8768, 0.6225, 0.0348], ["In", 0.0452, 0.3255, 0.9851], ["In", 0.2345, 0.9917, 0.0038], ["In", 0.0197, 0.7366, 0.998], ["In", 0.3084, 0.4612, 0.9981], ["In", 0.4724, 0.239, 0.9989], ["In", 0.7812, 0.0243, 0.0079], ["In", 0.482, 0.7641, 0.992], ["In", 0.7546, 0.4842, 0.9996], ["O", 0.0261, 0.3496, 0.6117], ["O", 0.9855, 0.9904, 0.8576], ["O", 0.3237, 0.288, 0.9809], ["O", 0.1769, 0.4873, 0.445], ["Nb", 0.0951, 0.625, 0.6413], ["Nb", 0.2488, 0.2107, 0.9519], ["Nb", 0.2572, 0.8633, 0.8956], ["O", 0.8997, 0.0181, 0.9711], ["O", 0.731, 0.9067, 0.8797], ["O", 0.8715, 0.7081, 0.7732], ["O", 0.1951, 0.0189, 0.8093], ["O", 0.775, 0.0648, 0.4368], ["Nb", 0.9157, 0.7048, 0.8142], ["O", 0.2945, 0.0794, 0.9621], ["O", 0.7358, 0.2202, 0.9232], ["O", 0.2637, 0.6572, 0.6913], ["O", 0.0476, 0.3692, 0.7813], ["Nb", 0.1051, 0.3652, 0.4471], ["Nb", 0.9247, 0.4429, 0.6214], ["O", 0.6576, 0.7376, 0.9157], ["Nb", 0.8357, 0.3083, 0.9416], ["O", 0.0161, 0.34, 0.7099], ["O", 0.8329, 0.4364, 0.7287], ["Nb", 0.8916, 0.1472, 0.4517], ["O", 0.8893, 0.2236, 0.574], ["Nb", 0.8768, 0.4851, 0.869], ["Nb", 0.4413, 0.7855, 0.8548], ["O", 0.222, 0.4391, 0.7227], ["O", 0.1621, 0.9458, 0.4363], ["O", 0.7878, 0.5829, 0.9562], ["O", 0.5422, 0.1236, 0.4582], ["O", 0.5314, 0.8229, 0.6011], ["Nb", 0.1466, 0.7247, 0.7711], ["O", 0.9444, 0.2251, 0.9545], ["O", 0.9988, 0.1731, 0.8607], ["O", 0.0498, 0.5097, 0.736], ["O", 0.4379, 0.2987, 0.4536], ["O", 0.7488, 0.9049, 0.9409], ["O", 0.9141, 0.1067, 0.4879], ["O", 0.0523, 0.4988, 0.9129], ["O", 0.8039, 0.7699, 0.8363], ["O", 0.2222, 0.5281, 0.9617], ["Nb", 0.178, 0.5747, 0.7165], ["Nb", 0.2792, 0.1614, 0.8278], ["O", 0.089, 0.5511, 0.679], ["O", 0.3558, 0.6629, 0.4129], ["O", 0.7429, 0.4248, 0.5341], ["O", 0.3678, 0.4489, 0.9213], ["Nb", 0.9294, 0.5467, 0.9382], ["O", 0.2246, 0.0865, 0.5328], ["O", 0.1038, 0.2485, 0.5455], ["O", 0.6011, 0.0355, 0.9165], ["Nb", 0.6381, 0.8872, 0.9094], ["O", 0.3584, 0.2577, 0.8483], ["O", 0.1146, 0.7646, 0.6524], ["O", 0.1784, 0.7212, 0.9872], ["Nb", 0.7368, 0.3568, 0.4962], ["O", 0.152, 0.0238, 0.7461], ["O", 0.2171, 0.8418, 0.788], ["O", 0.7564, 0.4571, 0.8573], ["O", 0.9837, 0.5732, 0.6162], ["O", 0.2477, 0.8821, 0.6946], ["Nb", 0.4245, 0.9742, 0.9533], ["Nb", 0.3354, 0.935, 0.8055], ["O", 0.1265, 0.3343, 0.4882], ["O", 0.989, 0.033, 0.7941], ["O", 0.3809, 0.4775, 0.8643], ["O", 0.0008, 0.0829, 0.4255], ["O", 0.643, 0.4643, 0.9404], ["O", 0.1275, 0.1272, 0.4766], ["O", 0.9753, 0.2815, 0.4481], ["Nb", 0.6685, 0.5788, 0.4222], ["Nb", 0.1742, 0.2089, 0.5086], ["O", 0.6035, 0.5539, 0.4592], ["Nb", 0.9361, 0.7353, 0.7332], ["O", 0.4931, 0.0929, 0.9656], ["O", 0.4557, 0.4446, 0.9766], ["O", 0.3742, 0.0468, 0.8298], ["O", 0.3535, 0.145, 0.719], ["Nb", 0.2925, 0.5441, 0.4219], ["O", 0.3031, 0.8575, 0.8522], ["O", 0.9121, 0.2216, 0.8101], ["O", 0.3425, 0.4528, 0.3937], ["Nb", 0.7688, 0.3073, 0.562], ["O", 0.938, 0.8159, 0.9635], ["O", 0.2187, 0.3837, 0.8861], ["O", 0.3142, 0.1107, 0.4434], ["O", 0.163, 0.1054, 0.3905], ["O", 0.1444, 0.9415, 0.8884], ["O", 0.1224, 0.1791, 0.9807], ["O", 0.2019, 0.1159, 0.8651], ["O", 0.7672, 0.2427, 0.5208], ["O", 0.9947, 0.4474, 0.4221], ["O", 0.4227, 0.0772, 0.5059], ["O", 0.5478, 0.2741, 0.9546], ["Nb", 0.1625, 0.0754, 0.4351], ["Nb", 0.1081, 0.3604, 0.7396], ["O", 0.3692, 0.9056, 0.9863], ["O", 0.7309, 0.7037, 0.4194], ["O", 0.5308, 0.8612, 0.878], ["Nb", 0.0295, 0.0848, 0.9586], ["Nb", 0.2411, 0.6756, 0.953], ["O", 0.3393, 0.8848, 0.389], ["O", 0.8221, 0.4145, 0.5953], ["Nb", 0.4064, 0.17, 0.4697], ["O", 0.3208, 0.2412, 0.9159], ["Nb", 0.9297, 0.4771, 0.7061], ["O", 0.5144, 0.572, 0.917], ["O", 0.7681, 0.3437, 0.9761], ["Nb", 0.1825, 0.4572, 0.9204], ["Nb", 0.8896, 0.909, 0.9379], ["O", 0.8378, 0.2997, 0.3993], ["Nb", 0.8691, 0.881, 0.8568], ["O", 0.3746, 0.6996, 0.9588], ["Nb", 0.3678, 0.3419, 0.8841], ["O", 0.6002, 0.3672, 0.4841], ["Nb", 0.5093, 0.4138, 0.9388], ["O", 0.6591, 0.2657, 0.5785], ["Nb", 0.5086, 0.4327, 0.4537], ["O", 0.8288, 0.4415, 0.4735], ["O", 0.8758, 0.5947, 0.8994], ["O", 0.984, 0.397, 0.8488], ["O", 0.0662, 0.6656, 0.7992], ["O", 0.1936, 0.7805, 0.9247], ["O", 0.4402, 0.8361, 0.8128], ["O", 0.3049, 0.8849, 0.5131], ["Nb", 0.9256, 0.0883, 0.8291], ["O", 0.0095, 0.6325, 0.9589], ["O", 0.1567, 0.3421, 0.9472], ["O", 0.3186, 0.1876, 0.787], ["Nb", 0.251, 0.7862, 0.6681], ["Nb", 0.3537, 0.7376, 0.5207], ["O", 0.3083, 0.2381, 0.4987], ["Nb", 0.3376, 0.0036, 0.532], ["Nb", 0.4043, 0.8398, 0.5952], ["Nb", 0.0246, 0.3063, 0.819], ["O", 0.8676, 0.4008, 0.9097], ["O", 0.1497, 0.2403, 0.8211], ["O", 0.577, 0.9709, 0.4107], ["Nb", 0.2753, 0.1227, 0.749], ["Nb", 0.0847, 0.0789, 0.8851], ["O", 0.3896, 0.5054, 0.4556], ["O", 0.2779, 0.6443, 0.504], ["O", 0.5259, 0.8753, 0.9479], ["O", 0.6302, 0.1755, 0.3967], ["Nb", 0.0278, 0.2321, 0.5827], ["O", 0.5554, 0.4423, 0.4137], ["O", 0.7875, 0.2651, 0.4573], ["O", 0.9771, 0.0233, 0.9193], ["O", 0.3847, 0.9668, 0.5716], ["O", 0.8127, 0.0075, 0.8347], ["O", 0.5011, 0.3345, 0.8987], ["O", 0.2088, 0.5944, 0.6246], ["O", 0.604, 0.6088, 0.3829], ["O", 0.8927, 0.4402, 0.6632], ["O", 0.0894, 0.7036, 0.7287], ["O", 0.3511, 0.9944, 0.7684], ["O", 0.4755, 0.7282, 0.5058], ["Nb", 0.6354, 0.0829, 0.4276], ["O", 0.7763, 0.4881, 0.4154], ["O", 0.596, 0.6567, 0.9741], ["O", 0.1094, 0.981, 0.9709], ["Nb", 0.1039, 0.9597, 0.7795], ["O", 0.9818, 0.8206, 0.8318], ["O", 0.9393, 0.4284, 0.9645], ["Nb", 0.394, 0.5843, 0.8925], ["O", 0.4708, 0.649, 0.8557], ["O", 0.1238, 0.1401, 0.9234], ["O", 0.336, 0.8239, 0.6352], ["O", 0.9066, 0.8466, 0.8968], ["Nb", 0.6527, 0.6177, 0.9392], ["O", 0.235, 0.624, 0.7563], ["O", 0.0668, 0.1244, 0.6012], ["O", 0.3605, 0.7429, 0.5674], ["O", 0.1828, 0.281, 0.4231], ["O", 0.3481, 0.9498, 0.9155], ["Nb", 0.6252, 0.1484, 0.9429], ["O", 0.0391, 0.8377, 0.7646], ["O", 0.8886, 0.839, 0.7149], ["O", 0.3611, 0.7386, 0.8918], ["O", 0.1746, 0.6122, 0.3953], ["O", 0.9024, 0.6249, 0.7076], ["O", 0.1746, 0.2348, 0.744], ["O", 0.6934, 0.1088, 0.9759], ["Nb", 0.8623, 0.3805, 0.4335], ["O", 0.2518, 0.5915, 0.9076], ["O", 0.911, 0.5859, 0.8357]]}, "definitions": "The barrier for holes is the channel's valence edge less the insulator's, and that for electrons is the insulator's conduction edge less the channel's. By our own rule, the glass's valence edge passes over one filled level for every 20 anions, which in oxides usually puts it 0.2 to 0.7 eV under the highest, and with nitrogen can put it further. Its conduction edge passes over up to as many empty levels that are spread over fewer than ten atoms.", "notes_on_the_results": {"caveats": ["The channel has next to no gap in this calculation, and any that the real one has would lower the barrier for electrons."]}, "run_times": ["r²SCAN and HSE06 on the channel's crystal in our DFT code (8 atoms): 59 s on 16 vCPUs (AMD EPYC).", "melt, quench and vibrations of the glass with PET-MAD, 6 runs (98 atoms): 1,696 to 1,790 s each on 4 vCPUs (Intel Xeon).", "r²SCAN relaxation of the glass in our DFT code, 6 runs (98 atoms): 217 to 749 s each on 16 vCPUs (AMD EPYC, Intel Xeon).", "levels of the glass in our DFT code, once with HSE06 and twice with dielectric-dependent PBE0, 6 runs (98 atoms): 242 to 459 s each on 16 vCPUs (AMD EPYC).", "melt and quench of the insulator on the channel with PET-MAD, 10 runs (275 atoms): 759 to 1,732 s each on 16 vCPUs (AMD EPYC, Intel Xeon).", "r²SCAN relaxation of the stack in our DFT code, 10 runs (275 atoms): 591 to 1,367 s each on 16 vCPUs (AMD EPYC, Intel Xeon)."]}